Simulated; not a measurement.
{"material": "amorphous SiO₂/largely crystalline HfO₂ with an oxide layer of 75% Sr and 25% B", "family": "dipole layers between amorphous silica and largely crystalline hafnia", "design": {"dopant": "B", "codopant": "Sr", "share": 75}, "added_cations_1e14_per_cm2": {"B": 1.81, "Sr": 5.44}, "method": "Learned potentials made this structure. NEP89 quenched the two films, and PET-MAD relaxed them, and then, with every mass set to 25 u, melted the middle of the stack at 5000 K, held it at 3200 K for 4.5 ps, cooled it to 1400 K in 9 ps and then to 100 K, and relaxed it. r²SCAN at 500 eV (PAW, Γ point, dipole correction) then relaxed it for up to 12 steps, towards 0.12 eV/Å. Atoms tagged 0 stayed where the potentials put them, and those tagged 2 moved as one body. The undoped stacks' and crystalline oxides' values were calculated beforehand in the DFT code, with the same PAW files. A threshold shift is the vacuum step of a blank, which is the same stack with a layer of HfO₂, less this stack's.", "check_against_measurements": "This method missed its check: for six elements, differences between mean shifts were 0.32 V off, where 0.25 was allowed and predicting no change gives 0.44. That supports a large change's direction, and not its size. The other quantities are unchecked. No measured shift was compared for B. Measured with Sr alone, in other stacks: the most negative of five caps of unknown dose (Kirsch et al., Applied Physics Letters, 2008), whose shifts were 0.25 to 0.6 V in size (Sivasubramani et al., VLSI Symposium 2007).", "limits": "There is no silicon channel, gate metal or fixed charge, and the layer was put at the interface by hand. The potentials have no explicit long-range electrostatics. PET-MAD's energies favour large dipoles more than r²SCAN's do, so it probably exaggerates differences between layers. The slab's free faces can set its gap. The melt's height is fixed by an assumed volume for each oxide, which the added thickness mostly repeats.", "note": "This is one small glass. Its step scatters from glass to glass by 0.6 to 1.2 V, depending on the layer, so only the mean of many is a prediction. A state's shares are as the DFT code divides it among the atoms, and another division would give other shares.", "zero_of_the_shifts": "The blank only adds HfO₂ to HfO₂, which should shift nothing, yet its vacuum step lies 0.26 ± 0.05 V from that of the stack with no layer, for an unknown cause. So the zero of these shifts is unsure by about that much, and those from the blank were mostly more negative than the measured ones.", "threshold_shift_of_all_cells_V": {"mean": -0.932, "standard_error": 0.089, "cells": 127, "mean_from_the_stack_with_no_layer": -0.661}, "r2SCAN": {"vacuum_step_hafnia_less_silica_eV": -2.275, "slab_gap_eV": 2.938, "highest_filled_state_shares": {"Si": 0.03, "O": 0.93, "Hf": 0.0, "Sr": 0.03, "B": 0.01}, "lowest_empty_state_shares": {"Si": 0.0, "O": 0.45, "Hf": 0.55, "Sr": 0.0, "B": 0.0}, "threshold_shift_V": 0.735, "largest_force_left_eV_per_angstrom": 0.055, "dopants": {"B": {"effective_coordination_number": 2.96, "oxygen_bond_angstrom": 1.37, "share_of_its_oxygens_on_Si": 0.17, "share_of_its_oxygens_on_Hf": 0.5}, "Sr": {"effective_coordination_number": 5.45, "oxygen_bond_angstrom": 2.563, "share_of_its_oxygens_on_Si": 0.27, "share_of_its_oxygens_on_Hf": 0.77}}, "Si_O_Si_bridges": 45, "oxygens_on_one_Si": 7, "O_O_bonds": 0}, "structure_from_the_learned_potentials": {"cell_angstrom": [10.5, 10.5, 30.0], "elements": "Si O Si O O O O Si Si Si O Si Si O O O O O Si O O O Si Si O O Si O O Si Si O Si O O O O O Si O O Si O O O O O Si Si O O O O Si Si O O O O O O Si Si O O O O Si O Si O O O Hf Hf O Hf Hf O Hf Hf O O O O O O O O O Hf Hf Hf O O O O O O O Hf Hf Hf Hf O O O O Hf O O O Hf O O Hf O O O O O Hf O O O O O Hf O O O O Hf O Hf Hf Hf Hf O O O O O Hf O O Sr B O O Sr O Sr O O Sr Sr Sr O O B", "tags": "11111001000011011001110101010110000100111000010100101100000111001011101122211121121121111122211112121112121211111212221211212212111211111211122111111111111111111", "positions_angstrom": [[6.754, 6.963, 10.276], [0.295, 6.178, 20.167], [1.696, 4.479, 10.934], [3.162, 1.207, 12.564], [7.14, 0.406, 10.104], [4.228, 0.771, 6.403], [3.615, 0.023, 8.757], [9.756, 5.796, 10.265], [8.544, 1.323, 6.519], [1.654, 8.799, 7.023], [7.317, 7.693, 6.5], [6.32, 3.353, 6.555], [7.371, 5.583, 13.001], [7.115, 2.963, 10.436], [10.498, 6.438, 8.944], [6.609, 6.06, 11.66], [9.207, 4.279, 10.308], [3.289, 8.769, 6.854], [4.272, 9.977, 7.372], [6.713, 8.508, 10.899], [0.51, 0.73, 12.712], [8.742, 6.282, 13.592], [1.027, 1.058, 6.234], [5.76, 2.926, 9.617], [3.034, 5.487, 8.42], [4.779, 2.073, 10.649], [7.544, 6.204, 7.142], [8.706, 6.91, 10.708], [8.376, 9.32, 8.383], [4.744, 1.536, 12.208], [8.339, 3.357, 11.34], [3.107, 3.1, 7.529], [0.102, 6.146, 7.364], [7.594, 2.522, 5.97], [7.888, 10.376, 6.103], [9.104, 2.098, 11.948], [9.104, 5.886, 6.835], [1.35, 9.315, 8.565], [1.711, 1.447, 11.901], [9.776, 10.468, 10.23], [0.571, 5.617, 11.292], [2.081, 4.222, 8.064], [1.308, 1.248, 7.84], [0.946, 4.78, 7.057], [2.177, 1.953, 5.456], [1.516, 3.192, 12.061], [8.712, 1.345, 8.163], [6.929, 10.012, 11.436], [7.343, 9.203, 7.103], [6.665, 4.953, 6.562], [5.645, 0.141, 12.263], [1.139, 9.95, 5.976], [8.257, 10.14, 12.422], [4.1, 5.595, 9.684], [8.544, 0.18, 9.287], [5.803, 9.532, 7.495], [6.145, 2.661, 8.033], [0.892, 7.412, 6.714], [7.179, 6.339, 8.721], [7.868, 4.08, 12.698], [1.444, 3.764, 9.504], [9.327, 0.823, 12.934], [2.012, 0.276, 8.951], [4.918, 3.121, 5.718], [3.112, 5.244, 10.969], [10.025, 1.533, 5.874], [1.799, 0.92, 10.398], [9.913, 5.796, 14.634], [5.096, 4.364, 9.532], [3.613, 2.255, 6.229], [5.028, 6.888, 9.895], [9.078, 0.96, 14.509], [2.052, 9.656, 22.695], [9.058, 7.985, 23.826], [0.319, 5.548, 22.217], [3.747, 6.484, 20.262], [9.0, 2.655, 21.555], [7.169, 0.192, 19.355], [9.068, 4.559, 22.723], [5.027, 4.132, 14.796], [2.637, 9.237, 16.978], [7.309, 6.74, 23.953], [9.049, 5.088, 17.81], [7.442, 1.103, 21.384], [5.557, 1.593, 23.4], [4.138, 3.668, 18.111], [9.135, 7.471, 18.136], [4.085, 5.549, 16.01], [2.101, 1.788, 19.588], [3.822, 3.651, 21.173], [3.8, 0.257, 23.232], [7.301, 0.257, 23.244], [5.556, 7.993, 23.819], [4.23, 9.126, 15.909], [1.837, 4.65, 18.362], [8.975, 2.789, 19.522], [5.669, 1.751, 19.672], [3.811, 9.179, 24.536], [9.152, 10.119, 19.363], [9.059, 1.589, 23.416], [0.612, 0.102, 19.486], [2.404, 2.721, 17.565], [3.966, 0.57, 19.425], [3.819, 5.552, 22.216], [5.549, 6.32, 18.369], [2.058, 1.593, 23.398], [7.379, 6.259, 20.294], [2.047, 7.086, 22.019], [3.708, 5.618, 17.896], [3.793, 1.124, 21.43], [0.358, 2.707, 17.62], [5.269, 9.536, 19.24], [2.085, 2.632, 21.603], [5.569, 4.565, 22.713], [7.315, 0.559, 17.452], [0.298, 0.255, 23.243], [5.549, 7.085, 22.013], [3.809, 6.738, 23.956], [0.866, 10.288, 17.563], [0.304, 9.175, 24.544], [3.368, 4.765, 13.638], [5.734, 7.492, 19.944], [7.298, 9.178, 24.544], [3.491, 0.846, 17.477], [2.068, 4.563, 22.714], [0.309, 6.734, 23.962], [7.226, 3.668, 21.192], [7.324, 5.549, 22.215], [0.37, 3.704, 21.04], [2.509, 3.036, 15.589], [1.545, 8.698, 15.441], [5.558, 9.658, 22.684], [1.659, 4.088, 14.144], [0.395, 8.773, 20.444], [10.438, 4.125, 18.948], [9.058, 7.954, 20.094], [5.549, 2.644, 21.649], [2.055, 7.988, 23.824], [6.236, 3.2, 16.084], [10.267, 8.758, 13.897], [0.282, 1.162, 21.385], [9.062, 7.082, 22.018], [9.052, 9.652, 22.698], [1.934, 7.534, 19.965], [2.496, 7.405, 17.989], [1.001, 6.019, 14.285], [9.584, 9.379, 16.078], [9.222, 6.374, 17.332], [1.999, 8.55, 13.061], [5.194, 2.459, 13.474], [5.488, 0.718, 15.788], [7.282, 8.804, 20.299], [6.642, 3.978, 18.522], [10.032, 4.173, 14.81], [9.511, 6.621, 16.015], [10.489, 8.613, 11.476], [8.739, 2.585, 16.145], [3.668, 7.287, 14.157], [6.223, 5.565, 14.142], [2.553, 9.542, 19.538], [1.108, 8.673, 14.066]]}, "structure_after_r2SCAN": {"cell_angstrom": [10.5, 10.5, 30.0], "elements": "Si O Si O O O O Si Si Si O Si Si O O O O O Si O O O Si Si O O Si O O Si Si O Si O O O O O Si O O Si O O O O O Si Si O O O O Si Si O O O O O O Si Si O O O O Si O Si O O O Hf Hf O Hf Hf O Hf Hf O O O O O O O O O Hf Hf Hf O O O O O O O Hf Hf Hf Hf O O O O Hf O O O Hf O O Hf O O O O O Hf O O O O O Hf O O O O Hf O Hf Hf Hf Hf O O O O O Hf O O Sr B O O Sr O Sr O O Sr Sr Sr O O B", "tags": "11111001000011011001110101010110000100111000010100101100000111001011101122211121121121111122211112121112121211111212221211212212111211111211122111111111111111111", "positions_angstrom": [[6.746, 6.97, 10.242], [0.318, 6.247, 19.866], [1.675, 4.496, 10.886], [3.162, 1.215, 12.547], [7.12, 0.403, 10.06], [4.228, 0.771, 6.403], [3.615, 0.023, 8.757], [9.709, 5.789, 10.238], [8.544, 1.323, 6.519], [1.654, 8.799, 7.023], [7.317, 7.693, 6.5], [6.32, 3.353, 6.555], [7.43, 5.606, 12.915], [7.032, 2.954, 10.485], [10.498, 6.438, 8.944], [6.619, 6.016, 11.584], [9.129, 4.284, 10.232], [3.289, 8.769, 6.854], [4.272, 9.977, 7.372], [6.674, 8.503, 10.875], [0.512, 0.792, 12.698], [8.818, 6.325, 13.414], [1.027, 1.058, 6.234], [5.721, 2.933, 9.596], [3.034, 5.487, 8.42], [4.709, 2.055, 10.569], [7.544, 6.204, 7.142], [8.692, 6.934, 10.664], [8.376, 9.32, 8.383], [4.724, 1.536, 12.125], [8.315, 3.351, 11.298], [3.107, 3.1, 7.529], [0.102, 6.146, 7.364], [7.594, 2.522, 5.97], [7.888, 10.376, 6.103], [9.098, 2.085, 11.848], [9.104, 5.886, 6.835], [1.35, 9.315, 8.565], [1.717, 1.458, 11.881], [9.765, 10.49, 10.245], [0.51, 5.573, 11.276], [2.081, 4.222, 8.064], [1.308, 1.248, 7.84], [0.946, 4.78, 7.057], [2.177, 1.953, 5.456], [1.552, 3.205, 12.001], [8.712, 1.345, 8.163], [6.893, 10.01, 11.384], [7.343, 9.203, 7.103], [6.665, 4.953, 6.562], [5.598, 0.13, 12.204], [1.139, 9.95, 5.976], [8.195, 10.144, 12.373], [4.094, 5.62, 9.666], [8.544, 0.18, 9.287], [5.803, 9.532, 7.495], [6.145, 2.661, 8.033], [0.892, 7.412, 6.714], [7.179, 6.339, 8.721], [7.906, 4.08, 12.68], [1.427, 3.753, 9.481], [9.321, 0.794, 12.816], [2.012, 0.276, 8.951], [4.918, 3.121, 5.718], [3.057, 5.319, 10.922], [10.025, 1.533, 5.874], [1.794, 0.922, 10.387], [10.036, 5.881, 14.413], [5.076, 4.379, 9.536], [3.613, 2.255, 6.229], [5.017, 6.911, 9.863], [9.024, 0.968, 14.385], [2.093, 9.72, 22.387], [9.099, 8.049, 23.517], [0.36, 5.612, 21.909], [3.793, 6.547, 19.959], [9.042, 2.718, 21.251], [7.218, 0.238, 19.065], [9.108, 4.622, 22.414], [5.074, 4.181, 14.62], [2.685, 9.325, 16.684], [7.349, 6.804, 23.645], [9.078, 5.166, 17.531], [7.489, 1.162, 21.085], [5.597, 1.656, 23.092], [4.179, 3.768, 17.882], [9.112, 7.553, 17.86], [4.072, 5.614, 15.755], [2.161, 1.852, 19.31], [3.864, 3.715, 20.878], [3.84, 0.321, 22.924], [7.341, 0.32, 22.936], [5.596, 8.057, 23.511], [4.276, 9.183, 15.631], [1.87, 4.739, 18.091], [9.014, 2.848, 19.222], [5.72, 1.805, 19.375], [3.851, 9.243, 24.227], [9.201, 10.182, 19.108], [9.099, 1.652, 23.107], [0.657, 0.169, 19.21], [2.472, 2.793, 17.332], [4.024, 0.615, 19.131], [3.859, 5.615, 21.907], [5.582, 6.425, 18.054], [2.098, 1.656, 23.089], [7.4, 6.304, 19.994], [2.088, 7.15, 21.71], [3.73, 5.712, 17.631], [3.842, 1.188, 21.131], [0.421, 2.801, 17.337], [5.308, 9.583, 18.954], [2.129, 2.699, 21.304], [5.61, 4.629, 22.404], [7.381, 0.532, 17.167], [0.338, 0.318, 22.934], [5.59, 7.149, 21.705], [3.849, 6.802, 23.648], [0.913, 10.382, 17.303], [0.345, 9.238, 24.236], [3.458, 4.793, 13.418], [5.776, 7.562, 19.64], [7.338, 9.241, 24.236], [3.549, 0.906, 17.202], [2.108, 4.626, 22.406], [0.35, 6.798, 23.654], [7.269, 3.723, 20.908], [7.364, 5.613, 21.907], [0.411, 3.768, 20.743], [2.638, 3.077, 15.37], [1.572, 8.813, 15.174], [5.598, 9.721, 22.375], [1.759, 4.159, 13.991], [0.443, 8.838, 20.161], [10.478, 4.204, 18.656], [9.105, 8.034, 19.809], [5.59, 2.7, 21.343], [2.095, 8.052, 23.516], [6.279, 3.245, 15.903], [10.281, 8.844, 13.647], [0.326, 1.232, 21.089], [9.102, 7.145, 21.709], [9.093, 9.716, 22.39], [1.973, 7.614, 19.664], [2.524, 7.492, 17.698], [1.121, 6.122, 14.092], [9.582, 9.468, 15.85], [9.258, 6.454, 17.07], [2.013, 8.647, 12.804], [5.233, 2.483, 13.343], [5.606, 0.742, 15.468], [7.324, 8.865, 20.025], [6.669, 4.086, 18.249], [10.156, 4.26, 14.604], [9.627, 6.71, 15.783], [10.6, 8.566, 11.219], [8.784, 2.701, 15.887], [3.675, 7.341, 13.869], [6.31, 5.629, 14.079], [2.604, 9.606, 19.277], [1.124, 8.776, 13.81]]}, "run_times": ["melt and quench of 2 cells with the learned potential PET-MAD, 64 runs (161 atoms): 2,542 to 6,473 s each on 4 vCPUs (AMD EPYC, Intel Xeon).", "r²SCAN relaxation, 127 runs (161 atoms): 115 to 875 s each on 16 vCPUs (AMD EPYC, Intel Xeon).", "HSE06 single point, 4 runs (161 atoms): 391 to 465 s each on 16 vCPUs (AMD EPYC)."]}